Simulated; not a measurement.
{"title": "The residual resistivity of CuAl2 (θ phase) with B between the sites (begun at the place that a DFT search chose), 2.9 for each 100 of all its sites", "composition, at.%": {"Cu": 32.4, "Al": 64.8, "B": 2.8}, "the perfect crystal": "CuAl2 (θ phase), I4/mcm (140)", "series": ["The residual resistivity of CuAl2 (θ phase) with B between the sites (begun at the place that a DFT search chose)", "The residual resistivity of CuAl2 (θ phase) with defects, about 3 for each 100 of all the crystal's sites", "The residual resistivity of conductors with B between the sites, about 3 for each 100 of all the crystal's sites"], "method": "The Kubo–Greenwood formula, summed by our own script on the levels and velocities of plane-wave PAW DFT in VASP 6.6.1, in r²SCAN, PBEsol and LDA, all on structures that PBEsol relaxed at 520 eV on 2×2×2 k-points. Each method has one self-consistent run on each cell, on 8 other inequivalent k-points, at 400 eV, with a Gaussian smearing of 0.1 eV and the PBE PAW datasets B, Al and Cu. The runs have no spin, and no moments were tried. A periodic cell conducts perfectly by itself, so each one's conductivity, as a mean over directions, was summed with an added scattering rate η of 0.1 to 0.5 eV (a Lorentzian's half width), and fitted to 1/(ρ + aη) + cη. The result is the cells' mean ρ, and the extrapolation is our own. The atoms are at rest, so it leaves out phonons, as well as grain boundaries, surfaces, spin–orbit coupling and localisation beyond the cell.", "structures found by": "Three supercells of different shapes each had 70 Cu and 140 Al sites. In each, 6 B atoms were put at random, but at least 2.45 Å apart, on images of one place. That place is the lowest that our other runs' first search by DFT found for a lone one, as the learned potential PET-MAD then relaxed it. The potential's own search chose another. Each cell was shaken and relaxed on PET-MAD, and PBEsol then relaxed its atoms and its cell. The disorder is frozen in, and wasn't annealed. We didn't calculate whether the crystal would hold so much, or would hold it in this form, so a real film may instead have other defects, clusters or a second phase.", "our tests": "We compared about 680 of our results with about 3 defects for each 100 sites, in PBEsol, with the dilute limit by another method and program, which they needn't match exactly. In hosts with ample carriers, about 530 defects with no spin gave a median of 0.99 times that limit, with four fifths between 0.78 and 1.22 times, and all between 0.3 and 2.5. Another 70 weak scatterers, whose limit is under 5 µΩ·cm, gave 0.8 to 2.3 times, and 34 that were run with spin 0.2 to 1.9. In semimetals and other hosts with few carriers, 46 gave 0.1 to 3.3 times. That leaves out the cases that we call unresolved and ten whose guests lay in another place, and no larger amount was compared. The functionals share these errors, so their spread is no bound on them.", "lab check": "This method narrowly passed its lab check on crystals. r²SCAN (or PBEsol, for three with moments) was off by a factor of 1.32 on average, where our limit for passing is 1.35, against the measured residual resistivities of 21 crystals with 2 to 26% of vacancies or solutes. It gave 0.6 to 1.3 times the measured value, but 3.5 times for one nitride whose perfect crystal is unstable. It put in the right order all ten pairs that differ only in amount, and whose measured values differ by over 20%. None had interstitials or exchanged atoms, and none was of NiAl, TiN, Ru, Mo, Rh or Ir.", "results": {"r²SCAN": {"the residual resistivity, in µΩ·cm": 15.9, "the same from each cell alone, µΩ·cm": [17.1, 14.1, 16.5], "the same from η of 0.2 to 0.6 eV, µΩ·cm": 17.2, "the same for the perfect crystal, which should give zero, µΩ·cm": 0.8, "states at the Fermi level, per eV and atom": 0.29, "the perfect crystal's states there": 0.29}, "PBEsol": {"the residual resistivity, in µΩ·cm": 14.5, "the same from each cell alone, µΩ·cm": [16.1, 12.5, 15.0], "the same from η of 0.2 to 0.6 eV, µΩ·cm": 15.7, "the same for the perfect crystal, which should give zero, µΩ·cm": 0.7, "states at the Fermi level, per eV and atom": 0.31, "the perfect crystal's states there": 0.31}, "LDA": {"the residual resistivity, in µΩ·cm": 14.3, "the same from each cell alone, µΩ·cm": [15.8, 12.3, 14.7], "the same from η of 0.2 to 0.6 eV, µΩ·cm": 15.4, "the same for the perfect crystal, which should give zero, µΩ·cm": 0.7, "states at the Fermi level, per eV and atom": 0.31, "the perfect crystal's states there": 0.31}}, "the methods' range, as % of their mean": 11, "the resistivity over the number of defects for each 100 of all the sites, µΩ·cm": {"r²SCAN": 5.6, "PBEsol": 5.1, "LDA": 5.0}, "each element's rough share of the states at the Fermi level within the atoms' spheres, in r²SCAN, %": {"Cu": 54, "Al": 43, "B": 3}, "cells with as many guests that began elsewhere (each has its own random arrangements)": {"begun at the place that a learned potential chose": {"r²SCAN": {"their mean energy over these cells', eV for each guest": 0.23, "the residual resistivity, in µΩ·cm": 15.1}, "PBEsol": {"their mean energy over these cells', eV for each guest": 0.22, "the residual resistivity, in µΩ·cm": 13.8}, "LDA": {"their mean energy over these cells', eV for each guest": 0.24, "the residual resistivity, in µΩ·cm": 13.6}}}, "the relaxed cells, in PBEsol": {"density, g/cm³": 4.46, "the perfect crystal's density, g/cm³": 4.5, "swelling over the perfect crystal with as many sites, % by volume (unsure by 0.5 points or more)": 1.5, "a guest's mean number of host atoms within 1.25 times its distance from the second nearest": {"Al": 5.0, "Cu": 2.1}, "the largest principal strain of any cell against the perfect crystal, at equal volumes, % (unsure by up to 2 points)": 1.8, "rms move of the atoms from their sites, Å": 0.16, "shortest and typical distance from an atom of the first element to the nearest of the second, Å": {"B–B": [3.69, 5.2], "B–Cu": [2.21, 2.29], "B–Al": [2.02, 2.04], "Cu–Cu": [2.38, 2.44], "Cu–Al": [2.37, 2.51], "Al–Al": [2.55, 2.71]}}, "the first cell": {"vectors, Å": [[-11.976, -5.986, 4.878], [-5.996, 11.975, -4.895], [-3.017, -9.015, -12.298]], "atoms, Å": [["B", -8.44, -6.6, -11.12], ["B", -8.41, 0.57, -1.2], ["B", -17.43, -3.55, -10.99], ["B", -14.43, 0.55, -13.61], ["B", -12.57, -3.63, -8.49], ["B", -6.54, 2.52, -3.71], ["Al", -16.96, -1.97, -9.65], ["Al", -15.94, -6.96, -7.41], ["Al", -16.0, -5.01, -9.85], ["Al", -16.95, -4.01, -7.37], ["Al", -13.94, 1.01, -11.68], ["Al", -13.25, -4.13, -10.35], ["Al", -13.01, -2.13, -12.33], ["Al", -14.06, -1.01, -9.78], ["Al", -5.08, -8.06, -9.79], ["Al", -10.04, -1.0, -12.28], ["Al", -10.07, 0.95, -14.73], ["Al", -11.01, 1.9, -12.25], ["Al", -14.01, -5.06, -7.29], ["Al", -12.96, -9.98, -4.96], ["Al", -13.0, -7.98, -7.4], ["Al", -14.01, -6.99, -4.91], ["Al", -11.19, -2.26, -9.72], ["Al", -9.99, -7.02, -7.29], ["Al", -9.84, -5.24, -9.94], ["Al", -10.92, -4.03, -7.21], ["Al", -8.1, 0.88, -12.27], ["Al", -6.96, -3.96, -9.79], ["Al", -7.01, -2.08, -12.3], ["Al", -8.05, -1.05, -9.87], ["Al", -8.01, -5.08, -7.31], ["Al", -12.85, 2.1, -9.55], ["Al", -6.84, -8.17, -7.06], ["Al", -8.03, -6.92, -4.85], ["Al", -5.03, -2.08, -9.86], ["Al", -9.94, 5.01, -12.27], ["Al", -4.02, -5.06, -9.85], ["Al", -5.01, -3.98, -7.37], ["Al", -11.06, -8.06, -4.82], ["Al", -15.88, -0.98, -7.33], ["Al", -15.98, 0.96, -9.75], ["Al", -17.02, 2.01, -7.33], ["Al", -14.01, 0.93, -7.31], ["Al", -12.94, -3.99, -4.85], ["Al", -12.95, -1.99, -7.17], ["Al", -14.01, -0.96, -4.82], ["Al", -10.97, 3.98, -9.81], ["Al", -9.97, -1.06, -7.39], ["Al", -9.96, 0.89, -9.83], ["Al", -11.02, 2.02, -7.4], ["Al", -2.03, -5.07, -7.37], ["Al", -6.94, 2.0, -9.9], ["Al", -18.92, -2.09, -7.38], ["Al", -8.03, 5.02, -9.87], ["Al", -11.0, -2.06, -4.84], ["Al", -9.92, -6.93, -2.41], ["Al", -9.93, -5.04, -4.83], ["Al", -11.01, -3.95, -2.45], ["Al", -8.13, 0.81, -7.63], ["Al", -6.93, -3.94, -4.9], ["Al", -6.95, -2.1, -7.47], ["Al", -7.98, -1.0, -5.07], ["Al", -17.0, -2.05, -4.9], ["Al", -3.91, -1.0, -7.46], ["Al", -15.91, -5.08, -4.97], ["Al", -4.99, 2.0, -7.5], ["Al", -5.0, -2.04, -4.98], ["Al", -9.92, 5.07, -7.44], ["Al", -3.93, -5.03, -4.92], ["Al", -5.02, -3.91, -2.52], ["Al", -14.0, -5.04, -2.44], ["Al", -18.92, 2.02, -4.95], ["Al", -12.92, -8.04, -2.47], ["Al", -13.97, -6.96, -0.03], ["Al", -17.02, 3.95, -4.9], ["Al", -15.93, -0.96, -2.45], ["Al", -15.92, 0.93, -4.92], ["Al", -17.04, 2.02, -2.49], ["Al", -8.02, -5.0, -2.48], ["Al", -12.91, 2.01, -4.92], ["Al", -12.92, 3.97, -7.33], ["Al", -14.03, 5.06, -4.95], ["Al", -14.0, 0.92, -2.5], ["Al", -12.94, -3.95, -0.01], ["Al", -12.94, -2.05, -2.43], ["Al", -14.03, -0.93, -0.02], ["Al", -10.98, 3.97, -5.01], ["Al", -9.86, -0.89, -2.33], ["Al", -9.94, 0.98, -5.05], ["Al", -10.97, 1.99, -2.58], ["Al", -8.01, 6.98, -7.39], ["Al", -6.93, 2.01, -5.63], ["Al", -6.95, 3.98, -7.49], ["Al", -8.05, 5.11, -5.02], ["Al", -11.05, -2.05, 0.0], ["Al", -15.97, 5.01, -2.51], ["Al", -9.95, -5.01, 0.01], ["Al", -11.03, -3.94, 2.49], ["Al", -8.0, 0.95, -3.17], ["Al", -6.92, -3.9, -0.08], ["Al", -6.91, -2.03, -2.56], ["Al", -7.94, -1.08, 0.06], ["Al", -5.11, 3.9, -4.82], ["Al", -3.98, -0.91, -2.51], ["Al", -3.87, 0.93, -5.01], ["Al", -4.9, 1.98, -2.44], ["Al", -2.03, 0.98, -2.44], ["Al", -7.0, 8.02, -4.94], ["Al", -0.96, -2.01, -2.44], ["Al", -2.09, -0.9, -0.02], ["Al", -14.03, 6.95, -2.54], ["Al", -13.02, 1.99, -0.04], ["Al", -12.82, 3.86, -2.73], ["Al", -13.93, 4.92, -0.6], ["Al", -5.03, -1.9, -0.05], ["Al", -9.88, 5.01, -2.55], ["Al", -9.92, 7.0, -5.02], ["Al", -11.02, 7.97, -2.67], ["Al", -11.11, 3.82, -0.32], ["Al", -13.02, -9.99, -9.8], ["Al", -10.06, 0.95, 0.12], ["Al", -14.08, -6.95, -9.82], ["Al", -8.06, 7.01, -2.46], ["Al", -7.08, 2.01, -0.09], ["Al", -7.02, 4.1, -2.37], ["Al", -11.11, -4.06, -12.27], ["Al", -17.08, 3.92, -0.06], ["Al", -3.93, 5.1, -2.51], ["Al", -15.96, 1.0, -0.01], ["Al", -8.08, -0.93, -14.75], ["Al", -11.1, -8.06, -9.7], ["Al", -15.84, -0.85, -12.46], ["Al", -10.14, -10.94, -9.89], ["Al", -11.13, -9.92, -7.28], ["Al", -8.03, -4.93, -12.41], ["Al", -6.99, -9.98, -9.85], ["Al", -4.05, 0.98, -0.05], ["Al", -7.95, -7.19, -9.23], ["Al", -17.04, -7.98, -9.87], ["Al", -4.07, -6.98, -12.25], ["Al", -12.94, -2.02, 2.43], ["Al", -5.09, -3.99, -12.27], ["Al", -14.08, -11.08, -7.38], ["Al", -19.07, -3.99, -9.72], ["Al", -18.85, -2.18, -12.2], ["Al", -14.06, -12.93, -4.96], ["Cu", -18.02, -6.02, -8.63], ["Cu", -6.01, -0.05, -11.09], ["Cu", -15.24, -2.97, -11.21], ["Cu", -14.82, -3.05, -8.59], ["Cu", -12.2, -0.03, -13.47], ["Cu", -11.97, -0.17, -10.95], ["Cu", -15.01, -9.01, -6.18], ["Cu", -14.96, -9.03, -3.73], ["Cu", -11.98, -5.86, -8.61], ["Cu", -11.97, -6.04, -6.08], ["Cu", -9.1, -3.04, -11.05], ["Cu", -9.01, -3.11, -8.62], ["Cu", -9.02, -8.95, -5.99], ["Cu", -14.98, 3.0, -8.49], ["Cu", -5.95, -6.01, -8.53], ["Cu", -5.96, -6.0, -6.11], ["Cu", -17.98, -0.03, -8.6], ["Cu", -17.96, -0.04, -6.16], ["Cu", -14.98, -3.0, -6.08], ["Cu", -14.95, -3.01, -3.66], ["Cu", -11.98, -0.06, -8.54], ["Cu", -11.95, -0.02, -6.1], ["Cu", -9.0, 2.95, -11.08], ["Cu", -8.98, 2.97, -8.68], ["Cu", -11.96, -6.0, -3.64], ["Cu", -11.96, -5.99, -1.21], ["Cu", -8.96, -3.02, -6.14], ["Cu", -8.97, -2.94, -3.68], ["Cu", -5.98, -0.05, -8.7], ["Cu", -5.94, -0.09, -6.31], ["Cu", -5.98, -5.97, -3.69], ["Cu", -11.97, 6.02, -6.19], ["Cu", -2.97, -3.02, -6.16], ["Cu", -2.97, -2.97, -3.72], ["Cu", -5.98, 5.99, -8.6], ["Cu", -5.99, 5.95, -6.13], ["Cu", -14.97, 2.99, -6.11], ["Cu", -14.97, 2.97, -3.73], ["Cu", -15.02, -2.99, -1.23], ["Cu", -2.98, 3.03, -3.7], ["Cu", -11.9, -0.03, -3.67], ["Cu", -11.99, -0.02, -1.23], ["Cu", -9.03, 3.03, -6.29], ["Cu", -8.85, 3.08, -3.84], ["Cu", -11.97, -5.97, 1.23], ["Cu", -11.96, -5.97, 3.7], ["Cu", -8.99, -3.01, -1.24], ["Cu", -9.01, -3.0, 1.23], ["Cu", -5.89, 0.08, -3.87], ["Cu", -6.15, 0.02, -1.34], ["Cu", -9.01, 9.05, -6.19], ["Cu", -9.0, 9.01, -3.73], ["Cu", -15.03, 2.91, -1.32], ["Cu", -18.0, -5.84, -11.13], ["Cu", -11.96, 6.0, -3.8], ["Cu", -11.92, 5.99, -1.39], ["Cu", -12.02, 0.01, 1.23], ["Cu", -15.03, -9.0, -8.62], ["Cu", -9.0, 2.84, -1.32], ["Cu", -12.04, -6.1, -11.08], ["Cu", -6.0, 6.05, -3.68], ["Cu", -9.06, -2.98, -13.51], ["Cu", -12.03, -12.05, -8.59], ["Cu", -11.98, -12.01, -6.16], ["Cu", -9.02, -8.85, -10.98], ["Cu", -9.01, -9.23, -8.44], ["Cu", -3.0, 3.04, -1.24], ["Cu", -6.21, -6.06, -11.02], ["Cu", -9.06, 2.97, -15.95], ["Cu", -9.04, 2.98, -13.5]]}, "run_times": ["relaxations with the learned potential PET-MAD, and not DFT, 5 runs (55 to 216 atoms): 16 to 65 s each on 4 vCPUs (AMD EPYC).", "PBEsol relaxation, in VASP, 4 runs (210 to 216 atoms): 1,087 to 4,678 s each on 32 vCPUs (AMD EPYC, Intel Xeon).", "r²SCAN single point with optical matrix elements, in VASP, 6 runs (210 to 216 atoms): 1,583 to 3,104 s each on 32 vCPUs (AMD EPYC, Intel Xeon).", "PBEsol single point with optical matrix elements, in VASP, 6 runs (210 to 216 atoms): 1,181 to 2,223 s each on 32 vCPUs (AMD EPYC, Intel Xeon).", "LDA single point with optical matrix elements, in VASP, 6 runs (210 to 216 atoms): 894 to 1,947 s each on 32 vCPUs (AMD EPYC, Intel Xeon)."]}